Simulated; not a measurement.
{"formula": "Ti2Zn2Al", "space_group": "Cmmm", "property": "Bader charges", "method": {"name": "r²SCAN, with Bader's analysis of the density", "program": "our DFT code", "known_error": "In our tests on over 100 crystals, our DFT code's and VASP's mean charges of an element differed by 0.01 e in the median, and by about 0.3 e at most, in perchlorates, where our DFT code's match a calculation with all the electrons."}, "notes": ["A Bader charge is not an oxidation state: in a salt it's usually smaller, and in an alloy it also counts how the atoms share the space.", "Our own script averages the atoms' charges, and gives any maximum of the density on a bond between two like atoms of a non-metal or metalloid to those atoms.", "Electrons between the atoms, as in an electride, count as an atom's unless the density has a maximum there.", "The remaining notes are on the crystal's structure and ground state.", "r²SCAN can give a metal moments that are too large, or that the real one lacks, and can choose the wrong order."], "caution": "The crystal's structure or ground state is in some doubt; see the notes after the results.", "structure": {"cell": {"a": 4.186, "b": 12.892, "c": 2.859}, "sites": [["Ti", "4i", 0, 0.1058, 0], ["Zn", "4j", 0, 0.2991, 0.5], ["Al", "2c", 0.5, 0, 0.5]], "relaxed_in": "r²SCAN", "starting_structure": "a calculated one from the Alexandria database"}, "values": {"mean_charges_e": {"Ti": 0.96, "Zn": -0.85, "Al": -0.22}, "mean_basin_volumes_Å3": {"Ti": 12.5, "Zn": 17.7, "Al": 16.7}}, "ground_state": {"method": "r²SCAN", "program": "our DFT code", "energy_above_hull_meV_per_atom": 21, "magnetic_order": "ferromagnetic", "kind_of_order_is_decided_in_this_method": false}, "notes_on_the_results": {"notes": ["The remaining notes are on the crystal's structure and ground state.", "The magnetic order is undecided, since the lowest states are too close to rank with confidence."]}, "run_times": {"this_property": ["Our DFT code, r²SCAN single point with Bader charges, 2 runs (5 atoms, 1,152 k-points, spin-polarised): 45 s to 1.7 min each on 4 vCPUs (AMD EPYC)."]}}